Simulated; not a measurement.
{"formula": "CoF2", "space_group": "Pnma", "property": "band gap and magnetic moments under pressure", "method": {"name": "r²SCAN+U (U = 2.3 eV on Co), from cells of slightly less and more volume with the shape and atoms relaxed, at 0 K", "program": "dft", "known_error": "In our tests of r²SCAN on nine mostly stiff crystals without moments, the gap's dE/d ln V was on average 1.0 eV from the measured one and its dE/dP 7 meV per GPa, though a soft crystal's error per GPa can be many times that, and those tests say nothing of a magnet's slopes."}, "notes": ["The remaining notes are on the crystal's structure and ground state.", "In our tests on five chlorides and bromides, the gap in r²SCAN with a U was up to 1.5 eV too narrow. We have tested no fluoride, whose gap may be several eV too narrow.", "r²SCAN+U can choose the wrong magnetic order, or give one to a crystal that really has none."], "caution": "Some of these results are doubtful; see the notes after them.", "structure": {"cell": {"a": 9.873, "b": 3.186, "c": 4.593}, "sites": [["Co", "4c", 0.1308, 0.25, 0.0967], ["F", "4c", 0.2586, 0.25, 0.4391], ["F", "4c", 0.486, 0.25, 0.7254]], "relaxed_in": "r²SCAN+U (U = 2.3 eV on Co)", "starting_structure": "a calculated one from the Alexandria database"}, "values": {"gap_slope_with_pressure_meV_per_GPa": -11.2, "gap_slope_with_log_volume_eV": 0.28, "least_direct_gap_slope_with_log_volume_eV": -0.03, "log_moment_slope_with_log_volume": 0.0, "hydrostatic_bulk_modulus_GPa": 25.3}, "measured": ["Measured on CoF2 (rutile, P42/mnm): bulk modulus 110.41 GPa (298 K, adiabatic, Hill average from single-crystal elastic constants, ultrasonic pulse).", "Measured on CoF2 (P42/mnm): bulk modulus 104 GPa (at room temperature, by x-ray diffraction under pressure).", "Measured on CoF2 (P42/mnm): bulk modulus 102 GPa."], "ground_state": {"method": "r²SCAN+U", "program": "dft", "energy_above_hull_meV_per_atom": 42, "band_gap_eV": 4.0, "magnetic_order": "antiferromagnetic"}, "notes_on_the_results": {"notes": ["With 2% less and more volume (steps of 0.02 in ln V), and the shape and atoms relaxed, in the same magnetic order, the pressure changes by +0.55 and −0.47 GPa, which is a bulk modulus of 25.3 GPa. Each 1% of volume changes a by 0.20%, b by −0.01% and c by 0.82%.", "The r²SCAN+U gap changes by −5 meV when squeezed and by +7 meV when stretched, so dE/d ln V is 0.28 eV and dE/dP is −11.2 meV per GPa.", "The least direct gap changes by +1 meV when squeezed and by 0 meV when stretched, so its dE/d ln V is −0.03 eV and its dE/dP is 1.1 meV per GPa.", "The integral of the spin density's size, which is 0.99 μB per atom, changes by 0.00% when squeezed and by 0.00% when stretched, so d ln m/d ln V is 0.00.", "A slope of under 1 eV in the volume is within the method's error, so even its sign is unsure.", "The remaining notes are on the crystal's structure and ground state.", "The crystal's relaxation moved far from the starting structure.", "The crystal lies 42 meV per atom above another structure of this formula, a measured one (COD 2103614) in space group P4_2/mnm."]}, "run_times": {"this_property": ["r²SCAN+U relaxation in a fixed cell, 8 runs (12 atoms, 270 k-points, spin-polarised): from 14 s (3 steps) to 1.7 min (5 steps) on 16 vCPUs, summing to 6.2 min.", "r²SCAN+U single point with band energies, 3 runs (12 atoms, 270 k-points, spin-polarised): from 16 s (bands at 73 k-points) to 26 s (bands at 101 k-points) on 16 vCPUs (Intel Xeon), summing to 61 s.", "Together these used 1.9 vCPU-hours."]}}